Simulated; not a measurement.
{"formula": "Ag5Al3", "space_group": "Fmm2", "property": "optical response and colour of a metal", "method": {"name": "r²SCAN", "program": "dft", "known_error": "In our tests on 21 metals, its reflectance near 633 nm missed the measured one by 4 percentage points in the median, but by 19 to 28 in copper, TiN and AuAl₂, and in an earlier test by 38 in VN."}, "notes": ["The spectrum is that of independent particles, without local fields or spin–orbit coupling. The free electrons' damping isn't calculated, but taken as 0.1 eV. The transitions between bands are smeared by 0.1 eV, and their lifetimes, which would smooth peaks and dips, are left out.", "A reflectance is a flat surface's at normal incidence, and the colour is that of its mirror reflection in daylight. They and ε are means over polarisations. The film is free-standing and has that mean ε, and the sunlight is AM1.5G. The sphere is far smaller than the wavelength, and a value for a range is a mean over photon energy.", "r²SCAN puts the filled d bands of Ag too high, so any transitions from them begin too low, in a true metal by some tenths of an eV.", "The lowest plasmon is taken as the first energy at which ε₁ rises through zero with an ε₂ under 2, or under 5 if that zero is sharp. The strongest peak of energy loss can lie far higher. Over 8 eV ε₁ often grazes zero, so the plasmon can be many eV wide, and another zero could have counted. Its energy hasn't been tested against measurement."], "structure": {"cell": {"a": 5.904, "b": 7.975, "c": 11.243}, "sites": [["Ag", "4a", 0, 0, 0], ["Ag", "4a", 0, 0, 0.2471], ["Ag", "4a", 0, 0, 0.5145], ["Ag", "8b", 0.25, 0.25, 0.3719], ["Al", "4a", 0, 0, 0.7578], ["Al", "8b", 0.25, 0.25, 0.1239]], "relaxed_in": "r²SCAN", "starting_structure": "a calculated one from the Alexandria database"}, "values": {"unscreened_plasma_energy_of_free_electrons_eV": 7.09, "least_unscreened_plasma_energy_over_polarisations_eV": 6.61, "polarisation_of_plasmon_and_onset": "along a", "lowest_plasmon_eV": 9.34, "interband_onset_eV": null, "reflectance_percent": {"450 nm": 72, "550 nm": 75, "633 nm": 77, "650 nm": 77}, "permittivity_at_633_nm": {"ε1": -19, "ε2": 17}, "interband_ε2": {"0.5 eV": 83, "0.75 eV": 47, "1 eV": 37, "1.25 eV": 29, "1.5 eV": 26, "2 eV": 16, "3 eV": 7.7, "5 eV": 3.6}, "plasmonic_quality_−ε1/ε2_at_633_nm": 1.1, "colour_CIELAB": {"L*": 89, "a*": 0, "b*": 3, "C*": 3}, "sunlight_absorbed_by_an_opaque_piece_percent": 22, "daylight_through_a_10_nm_film_percent": 23, "width_of_hyperbolic_range_eV": 0.0, "absorption_of_a_small_sphere_in_water_um2_per_um3": {"400 to 700 nm": 14, "700 to 1350 nm": 2.7}, "mean_interband_ε2_from_800_to_2500_nm": 40}, "ground_state": {"method": "r²SCAN", "program": "dft", "energy_above_hull_meV_per_atom": 34, "magnetic_order": "none"}, "notes_on_the_results": {"notes": ["The free electrons' plasma energy is 7.09 eV (7.4 along a, 7.3 along b and 6.6 along c). The plasmon is given for light polarised along a, where the crystal conducts best. With the transitions between bands, the lowest plasmon lies at 9.34 eV, where that polarisation's ε₁ rises through zero and ε₂, with the free electrons' part, is 1.8.", "For light polarised along a, the ε₂ of the transitions between bands is already over 1 at 0.3 eV, the lowest energy that is looked at, so no onset is given. A clear window, in which it stays under 1 just above the plasmon, is looked for only where the plasmon lies under 5 eV.", "At 633 nm, by axis, ε is −25 + 13i along a, −20 + 16i along b and −13 + 23i along c. Depending on the polarisation, it reflects 84% along a, 78% along b and 68% along c, a contrast of 16 points.", "The absorption of a small sphere of it in water has no strong, clear peak between 0.5 and 5 eV, but rises to 141 μm² per μm³ by 5 eV. The sphere's plasmon needs ε₁ near −3.5 and a small ε₂.", "The remaining notes are on the crystal's structure and ground state.", "Another structure of this formula, one from Alexandria in space group C2/m, lies 13 meV per atom below the crystal."]}, "run_times": {"this_property": ["r²SCAN single point with independent-particle optics (8 atoms, 480 k-points, 240-point k-mesh for the optics, 94 bands, k·p interpolation between the k-points): 1.8 min on 4 vCPUs (Intel Xeon)."]}}